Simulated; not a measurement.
{"formula": "ZrGe2", "space_group": "Cmcm", "property": "relaxed structure and formation energy", "method": {"name": "r²SCAN", "program": "dft", "known_error": "On alloys and other crystals with few anions or none in our tests, it missed measured formation enthalpies by 0.05 eV per atom and volumes by 1.5% on average."}, "notes": ["A learned potential took the relaxation's first steps, and DFT finished it. No distortion of lower symmetry was looked for, except any that an order of spins or orbitals brings, so the crystal may be unstable against one.", "The hull is built from a list of measured and predicted phases of these elements, in the same method. Most of those were relaxed by a learned potential and then loosely by DFT, which in a few left the potential's cell as it was.", "In our tests the cohesive energies of 22 transition metals missed by 0.4 eV per atom on average, and a compound carries its elements' errors in proportion.", "The states at the Fermi level are averaged over about 0.1 eV.", "A label such as Ge1 counts that element's sites, in the structure's order.", "The formation energy is relative to ω-Zr (lower in r²SCAN than its usual form) and diamond Ge."], "structure": {"cell": {"a": 3.815, "b": 15.235, "c": 3.77}, "sites": [["Zr", "4c", 0, 0.1062, 0.25], ["Ge", "4c", 0, 0.4425, 0.25], ["Ge", "4c", 0, 0.7496, 0.25]], "relaxed_in": "r²SCAN", "before_relaxation": {"source": "a measured one from the Crystallography Open Database", "space_group": "Cmcm", "cell": {"a": 3.789, "b": 14.975, "c": 3.761}, "sites": [["Zr", "4c", 0, 0.106, 0.25], ["Ge", "4c", 0, 0.441, 0.25], ["Ge", "4c", 0, 0.75, 0.25]]}}, "values": {"formation_energy_eV_per_atom": -0.626, "energy_above_hull_meV_per_atom": 0, "cohesive_energy_eV_per_atom": 5.11, "band_gap_eV": 0.0, "states_at_fermi_level_per_eV_per_atom": 0.26, "unenhanced_sommerfeld_coefficient_mJ_per_K2_per_mol_of_atoms": 0.61, "density_g_per_cm3": 7.17, "volume_Å3_per_atom": 18.26, "magnetic_order": "none", "dimensions_of_bonding": 3, "is_polar": false, "nearest_neighbours_Å": {"Ge–Ge": 2.57, "Zr–Ge": 2.78}, "neighbours": {"Zr": "10 Ge at 2.78 to 3.14 Å and 6 Zr (2 at 3.74, 2 at 3.77 and 2 at 3.81 Å)", "Ge1": "2 Ge at 2.57 Å and 6 Zr (4 at 2.78 and 2 at 3.14 Å)", "Ge2": "4 Ge at 2.68 Å and 4 Zr (2 at 2.89 and 2 at 2.90 Å)"}, "lowest_mixture_of_other_formulas": [{"formula": "ZrGe", "space_group": "Pnma", "share_of_atoms": 0.667, "formation_energy_eV_per_atom": -0.875, "structure_is_from": "the Materials Project"}, {"formula": "Ge", "share_of_atoms": 0.333}], "energy_above_that_mixture_meV_per_atom": -43}, "measured": ["Measured at an unlisted temperature: a = 3.789 Å, b = 14.975 Å and c = 3.761 Å (Smith and Bailey, Acta Crystallographica 10, 341, 1957; COD 2310672). The relaxed volume is 2.7% larger. In the measured cell, the relaxed fractional coordinates put every atom within 0.03 Å of its measured place.", "Measured: band gap 0 eV (oC12 (ZrSi2), a metal, no gap).", "Measured: volume 17.78 Å³/atom (diffraction)."], "notes_on_the_results": {"notes": ["Learned potentials relaxed some other structures of this formula and put them higher, and DFT didn't calculate them. The nearest is in space group Fddd, and is estimated to lie about 95 meV per atom higher.", "The relaxed crystal is itself among the listed phases, one from the Materials Project, and the Materials Project or the COD lists a sample in its space group.", "No lower state came from starting with parallel spins.", "Its electrons could fill whole bands, but these overlap the next by at least 0.92 eV."]}, "run_times": {"relaxation_and_ground_state": ["r²SCAN single point, 5 runs (6 atoms): from 4 s (270 k-points, light settings) to 21 s (270 k-points, spin-polarised, light settings) on 4 vCPUs (AMD EPYC), summing to 60 s.", "r²SCAN relaxation (6 atoms, 360 k-points, 6 steps): 30 s on 4 vCPUs (AMD EPYC).", "r²SCAN single point with band energies, 2 runs (6 atoms, 432 k-points): 10 s (bands at 302 k-points) and 11 s (bands at 1,074 k-points) on 16 vCPUs.", "r²SCAN single point with band energies, 2 runs (6 atoms, 432 k-points): 8 s (bands at 18 k-points) and 10 s (bands at 24 k-points) on 4 vCPUs (AMD EPYC).", "Together these used 13 vCPU-minutes."]}}